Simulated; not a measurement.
{"step": "Ni(CH3)Cl* → NiCl* + CH3*", "face": "Ni(111)", "about": "Part of a network of reactions for the thermal atomic layer deposition of Ni on itself. The slab was cut from the crystal at rev-vdW-DF2's lattice (a = 3.497 Å), and is 6.1 Å thick, with its lowest 50% of atoms held. It's a magnet in rev-vdW-DF2, with up to 0.7 μB on an atom, and the learned potentials that proposed its structures take no spin. In rev-vdW-DF2's tests of this slab with Cl, CO and an adatom, a finer k-mesh than the energies' moved an energy of adsorption by up to 0.01 eV (0.8%), a wider cell (where the site was the same) by 0.007 eV (0.4%), and more held layers by 0.01 eV (0.6%), where the percentages are of those energies' mean size. r²SCAN+rVV10 makes the clean slab a stronger magnet than rev-vdW-DF2 does (0.81 μB an atom against 0.65), and can stand apart on it: counted from CH₄ and H₂, it puts a C atom 0.48 eV higher, against at most 0.13 on the pure metals without spin.", "method": "Plane-wave PAW DFT in our DFT code. rev-vdW-DF2 made the structures and vibrations, from starts that learned potentials proposed, and r²SCAN+rVV10, optB88-vdW and RPBE are single points on those structures. optB88-vdW is close kin to rev-vdW-DF2, so their agreement shows little, and RPBE has no dispersion, so it binds large fragments too weakly. A star marks what is adsorbed. Each fragment is alone in its cell on a clean face, where a film that grows is crowded and rough. Energies are electronic, with no zero-point energy unless they say so. The slab is Ni64, with its lowest 32 atoms held, in a cell of 0.85 nm² by 22.5 Å, with a dipole correction. Its k-mesh is 2×2 shifted for structures and 3×3 shifted for energies, which are extrapolated from a Gaussian smearing of 0.2 eV. Each energy had a search for lower electronic states. rev-vdW-DF2's also tested for a magnet, and the other methods have spin only where it found one. Wavenumbers are with the slab held still, so by the reduced mass the stretch of a bond to one of its atoms is too low, by up to about half where that atom is much the lighter. Reactants and products are each at their lowest found, and apart, from runs that aren't among those timed here. Atoms count as bonded within 1.22 times the sum of their covalent radii plus 0.1 Å, and hollows of different stacking aren't told apart.", "search": "The learned potential PET-MAD began 18 scans and 40 guesses with the bonds half made, and refined the lowest, which it also tried at 24 other places. Another learned potential climbed from 32 copies of the lowest tops. DFT tried 3 of the lowest paths, and a lower one may exist. Moves between sites and conformers are taken to be faster than the step. One calculator jumped between all these structures, which is the likely cause of any warning on its trajectory's energy.", "known_errors": ["Against 15 barriers of small molecules on Ru, Rh, Ir and NiAl, derived from measurements (three are those of functionals that match molecular beams, one of them RPBE), the mean absolute error was 0.41 eV (46% of the mean size) in rev-vdW-DF2, 0.50 (55%) in r²SCAN+rVV10, 0.35 (39%) in optB88-vdW and 0.16 (18%) in RPBE. On average rev-vdW-DF2 put the 7 from the gas 0.56 eV (77%) too low, the 5 splittings on the surface 0.29 eV (31%) too low and the 3 recombinations 0.28 eV (22%) too high. In rev-vdW-DF2, 29 differences between them of over 0.2 eV (0.87 on average) were 58% off, and 86% had the right sign. So rev-vdW-DF2 missed our pass mark (0.2 eV and 25%, with differences under 50% off and 85% right in sign). RPBE met it. Trends between faces are barely tested. No measured case had a halogen, a precursor or a large ligand, or was on Mo or a silicide.", "In all 26 whole reactions that were checked against tabulated enthalpies (of metal halides, carbonyls and RuO₄), all four methods put the way from the gaseous precursor to the film too far uphill, by a mean 1.6 to 1.9 eV a molecule (47% to 57% of the mean size). Their spread doesn't show this error, and how it's shared among the steps is unknown.", "A random 162 steps were searched again on PET-MAD alone, about three times as hard and from another seed. In rev-vdW-DF2 its top was over 0.1 eV lower (about 14% of a typical barrier) in 24, and that much higher in 11. Only 10 of the lower ones were converged saddles that lead to the products, and those were at most 0.5 eV lower.", "As a test of the program alone, VASP made r²SCAN+rVV10 single points on the same structures for 1099 steps of smaller fragments without spin. Its barriers differed from our DFT code's by a mean 0.004 eV (0.6% of their mean size), and by at most 0.03."], "outcome": "The top is a saddle that was converged on DFT's forces, with a negative curvature along its mode. DFT relaxations from its two sides gave the structures before and after it. Those could stop at 0.05 eV/Å, so either may be a shelf and no true minimum.", "top_above_the_reactants_eV": {"rev-vdW-DF2": 0.44, "r²SCAN+rVV10": 0.35, "optB88-vdW": 0.45, "RPBE": 0.51, "range": "0.16 eV, 37% of their mean size (0.10 eV without RPBE)"}, "reaction_energy_eV": {"rev-vdW-DF2": 0.14, "r²SCAN+rVV10": 0.05, "optB88-vdW": 0.18, "RPBE": 0.24, "range": "0.19 eV, 125% of their mean size (0.13 eV without RPBE)", "signs": "agree"}, "rates": {"about": "By transition-state theory, at kT/h over the highest in free energy of the top and the two sides, with no tunnelling, diffusion or count of equivalent paths. Where two fragments meet, a constant is per site, and is to be multiplied by both coverages. The adsorbate's atoms vibrate harmonically on a rigid slab, with imaginary modes and those under 50 cm⁻¹ raised to that, which understates the entropy of what is loosely bound.", "°C": [200, 300, 400], "forward": {"rev-vdW-DF2_zero_point_change_to_the_top_eV": -0.02, "rev-vdW-DF2_prefactor_over_the_top_at_300_°C_per_s": "3.3e+12", "log10_rate_constant_per_s": {"rev-vdW-DF2": [8.1, 8.9, 9.4], "r²SCAN+rVV10": [9.0, 9.6, 10.1], "optB88-vdW": [8.0, 8.8, 9.4], "RPBE": [7.3, 8.2, 8.9], "range": [1.7, 1.4, 1.2], "range_without_RPBE": [1.0, 0.8, 0.7]}}, "backward": {"rev-vdW-DF2_zero_point_change_to_the_top_eV": 0.0, "rev-vdW-DF2_prefactor_over_the_top_at_300_°C_per_s": "7.7e+12", "log10_rate_constant_per_s": {"rev-vdW-DF2": [9.7, 10.3, 10.7], "r²SCAN+rVV10": [9.7, 10.2, 10.6], "optB88-vdW": [10.0, 10.6, 10.9], "RPBE": [10.0, 10.5, 10.9], "range": [0.3, 0.4, 0.3], "range_without_RPBE": [0.3, 0.4, 0.3]}}}, "in_rev-vdW-DF2": {"apart": {"Ni(CH3)Cl*": "Ni to 3 Ni; C to 1 Ni; Cl to 1 Ni", "NiCl*": "Ni to 3 Ni; Cl to 1 Ni", "CH3*": "C to 3 Ni"}, "along_the_path": {"before": {"eV_against_the_top_on_the_structures_mesh": -0.42, "parting_Ni1–C2_Å": 1.96, "bonded": "Ni to 3 Ni; C to 1 Ni; Cl to 1 Ni"}, "top": {"eV_against_the_top_on_the_structures_mesh": 0.0, "parting_Ni1–C2_Å": 2.7, "bonded": "Ni to 3 Ni; C to 2 Ni; H to 1 Ni; Cl to 1 Ni"}, "after": {"eV_against_the_top_on_the_structures_mesh": -0.01, "parting_Ni1–C2_Å": 2.99, "bonded": "Ni to 3 Ni; C to 2 Ni; H to 1 Ni; Cl to 1 Ni"}}, "at_the_top": {"bonds_to_the_slab_Å": {"Ni1–Ni(s)": [2.28, 2.29, 2.43], "C2–Ni(s)": [1.99, 2.27], "H5–Ni(s)": [1.82], "Cl6–Ni(s)": [2.31]}, "own_bonds_Å": {"C2–H3": 1.11, "C2–H4": 1.1, "C2–H5": 1.15, "Ni1–Cl6": 2.14}, "bader_charge_e": -0.42, "bader_charges_e": {"Ni1": 0.32, "C2": -0.31, "H3": 0.01, "H4": 0.04, "H5": -0.0, "Cl6": -0.48}, "work_function_eV": {"clean": 5.33, "with_it": 4.96}, "d_band_centre_of_the_bonded_atoms_when_clean_eV": -1.46, "moment_of_the_cell_μB": {"clean": 41.45, "with_it": 41.58}, "largest_move_of_a_slab_atom_Å": 0.18, "wavenumbers_cm-1": "88i 55 82 94 123 162 203 230 309 411 607 639 1232 1267 1389 2462 2858 2965", "structure_Å": "Ni1 0.00 0.00 1.80; C2 0.54 -2.65 1.86; H3 1.18 -1.99 2.47; H4 -0.38 -2.89 2.41; H5 1.13 -3.63 1.89; Cl6 -0.04 2.04 2.44; Ni(s) 1.28 0.36 -0.06; Ni(s) -0.01 -1.79 0.16; Ni(s) -1.31 0.35 -0.05; Ni(s) 1.20 -3.90 0.09; Ni(s) -0.02 2.49 0.17"}}, "run_times": ["a search for a fragment's poses with the learned potential PET-MAD (70 atoms): 756 s on 16 vCPUs (Intel Xeon).", "a search for a step's saddles with the learned potential PET-MAD (70 atoms): 751 s on 16 vCPUs (Intel Xeon).", "rev-vdW-DF2 search for a saddle and its ends in our DFT code, with the learned potential PET-MAD choosing the steps (70 atoms): 3,323 s on 16 vCPUs (Intel Xeon).", "rev-vdW-DF2 relaxation of a slab in our DFT code (64 atoms): 78 s on 16 vCPUs (AMD EPYC).", "rev-vdW-DF2 single point on a slab in our DFT code, with a search for lower electronic states, 3 runs (64 to 70 atoms): 145 to 168 s each on 16 vCPUs (AMD EPYC, Intel Xeon).", "r²SCAN+rVV10 single point on a slab in our DFT code, with a search for lower electronic states, 2 runs (64 to 70 atoms): 416 to 550 s each on 16 vCPUs (AMD EPYC, Intel Xeon).", "optB88-vdW single point on a slab in our DFT code, with a search for lower electronic states, 2 runs (64 to 70 atoms): 147 to 158 s each on 16 vCPUs (AMD EPYC).", "RPBE single point on a slab in our DFT code, with a search for lower electronic states, 2 runs (64 to 70 atoms): 134 to 316 s each on 16 vCPUs (AMD EPYC, Intel Xeon).", "searches for saddles and their ends with a learned potential, and not DFT (70 atoms): 25 s on one shared H100.", "rev-vdW-DF2 force constants of an adsorbate by finite differences in our DFT code (70 atoms): 2,426 s on 16 vCPUs (Intel Xeon)."]}